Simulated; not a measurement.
{"formula": "Li2MgH4", "space_group": "Pbam", "property": "orbital make-up of the electronic states", "method": {"name": "r²SCAN, with Löwdin's projections of the states", "program": "our DFT code", "known_error": "In our tests on 61 crystals, our DFT code and VASP agreed within 0.05 eV on a centre and 1 point on a share nine times in ten, but another choice of orbitals often changes a share by 10 to 60% of itself, and typically moves a centre by 0.1 eV, or by 0.3 for an early metal's d and 0.7 for a metal's p."}, "notes": ["Our DFT code projects the states on free atoms' orbitals, made orthogonal by Löwdin's method, and our own script averages over energy, so counts and shares are approximate.", "A shell's centre is the mean energy of the middle 80% of its filled states, over all its element's atoms, and its marks are the means around their 10% and 90% points. Its count includes its share of the bonds, so a formally empty shell has one too.", "Energies are from the valence-band top, and states are counted down to −12 eV. A shell may have gaps between its marks, so its centre is a mean and needn't be a level. Weight in a distant band can pull a mark far out, and the centre too.", "The shares of the highest filled and the lowest empty state are means over any states that are degenerate with them. Those within 0.3 eV can differ, since a flatter band nearby can outweigh that state.", "The remaining notes are on the crystal's structure and ground state.", "The gap in r²SCAN is typically 20 to 30% too narrow, by our tests."], "caution": "Some of these results are doubtful; see the notes after them.", "values": {"filled_shells": {"H 1s": {"electrons_per_atom": 1.6, "centre_eV": -1.89, "lower_mark_eV": -4.2, "upper_mark_eV": -0.5}}, "shares_within_0.3_eV_of_the_valence_band_top_percent": {"H 1s": 95, "the rest": 5}, "shares_within_0.3_eV_of_the_conduction_band_bottom_percent": {"H 1s": 4, "the rest": 96}, "shares_of_the_highest_filled_state_percent": {"H 1s": 98, "the rest": 2}, "shares_of_the_lowest_empty_state_percent": {"H 1s": 3, "the rest": 97}}, "structure": {"cell": {"a": 4.874, "b": 9.254, "c": 2.913}, "sites": [["Li", "4g", 0.0152, 0.29, 0], ["Mg", "2b", 0, 0, 0.5], ["H", "4g", 0.2044, 0.0875, 0], ["H", "4h", 0.2224, 0.8244, 0.5]], "relaxed_in": "r²SCAN", "starting_structure": "a calculated one from the Materials Project"}, "ground_state": {"method": "r²SCAN", "program": "our DFT code", "energy_above_hull_meV_per_atom": 20, "magnetic_order": "none"}, "notes_on_the_results": {"notes": ["The rest of the states lies in shells that aren't named, such as most elements' outer s, or in no orbital, as between the atoms. At the conduction-band bottom it is so large that the named shells are a poor description. Most metals' empty p shells aren't projected on, so their neighbours' counts and shares take in part of that weight."]}, "run_times": {"this_property": ["Our DFT code, r²SCAN single point with density of states (14 atoms, 135 k-points, 1,368-point k-mesh for the density of states): 9 s on 16 vCPUs (Intel Xeon)."]}}